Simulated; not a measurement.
{"formula": "SrAs2P", "space_group": "C2/m", "property": "relaxed structure and formation energy", "method": {"name": "r²SCAN", "program": "dft", "known_error": "On compounds other than oxides and halides in our tests, it missed measured formation enthalpies by 0.06 eV per atom and volumes by 1.6% on average. Its competing phases and elements may have used any of our builds. Put on one zero, their energies agreed within 0.13 meV per atom in nine of ten, but about one magnetic run in fifty ended in another state."}, "notes": ["A learned potential took the relaxation's first steps, and DFT finished it. No distortion of lower symmetry was looked for, except any that an order of spins or orbitals brings, so the crystal may be unstable against one.", "The hull is built from a list of measured and predicted phases of these elements, in the same method. Most of those were relaxed by a learned potential and then loosely by DFT, which in a few left the potential's cell as it was.", "Our list of phases has no other structure of this formula, so none was compared."], "caution": "Some of these results are doubtful; see the notes after them.", "values": {"formation_energy_eV_per_atom": -0.738, "energy_above_hull_meV_per_atom": 11, "cohesive_energy_eV_per_atom": 3.47, "band_gap_eV": 0.0, "states_at_fermi_level_per_eV_per_atom": 0.014, "unenhanced_sommerfeld_coefficient_mJ_per_K2_per_mol_of_atoms": 0.03, "density_g_per_cm3": 4.56, "volume_Å3_per_atom": 24.46, "magnetic_order": "none", "dimensions_of_bonding": 3, "is_polar": false, "nearest_neighbours_Å": {"P–P": 2.26, "As–P": 2.33, "Sr–As": 3.11}, "neighbours": {"Sr": "8 As at 3.11 to 3.56 Å and 1 P at 3.27 Å [1 more P at 3.59 Å]", "As": "1 P at 2.33 Å, 1 As at 2.48 Å (P–As–As 104°) and 4 Sr at 3.11 to 3.56 Å", "P": "1 P at 2.26 Å, 2 As at 2.33 Å and 1 Sr at 3.27 Å"}, "lowest_mixture_of_other_formulas": [{"formula": "SrAs3", "space_group": "C2/m", "share_of_atoms": 0.667, "formation_energy_eV_per_atom": -0.731, "structure_is_from": "the Materials Project"}, {"formula": "SrP3", "space_group": "C2/m", "share_of_atoms": 0.333, "formation_energy_eV_per_atom": -0.784, "structure_is_from": "the Materials Project"}], "energy_above_that_mixture_meV_per_atom": 11}, "structure": {"cell": {"a": 9.518, "b": 7.603, "c": 5.879, "beta": 113.1}, "sites": [["Sr", "4i", 0.1691, 0, 0.3478], ["As", "8j", 0.1322, 0.2407, 0.8085], ["P", "4i", 0.5028, 0, 0.8101]], "relaxed_in": "r²SCAN", "before_relaxation": {"source": "a calculated one, made by putting other elements into a structure from the Materials Project or the Crystallography Open Database and relaxing it with the learned potential PET-OMat", "space_group": "C2/m", "cell": {"a": 9.691, "b": 7.571, "c": 5.847, "beta": 113.57}, "sites": [["Sr", "4i", 0.1701, 0, 0.3376], ["As", "8j", 0.1299, 0.2362, 0.8074], ["P", "4i", 0.4993, 0, 0.807]]}}, "notes_on_the_results": {"notes": ["The states at the Fermi level are averaged over about 0.1 eV. The mesh of k-points doesn't resolve so few, so they and the Sommerfeld coefficient are only rough.", "The formation energy is relative to fcc Sr (ferromagnetic in r²SCAN, unlike the real metal; the moments lower that metal by about 8 meV per Sr atom), black As (not its usual form) and black P (measured enthalpies usually start from red P or else from white P, which lies higher).", "No moments survive from a start with parallel spins.", "Any gap is under 0.05 eV, as the valence and conduction bands touch or nearly do.", "Its bands, in r²SCAN, touch or overlap only slightly, and that functional can close a real gap."]}, "run_times": {"relaxation_and_ground_state": ["The learned potential PET-MAD, first guess at the structure, which DFT may not use (8 atoms): 10 s on 4 vCPUs (AMD EPYC).", "r²SCAN single point, 4 runs (8 atoms): from 5 s (75 k-points, light settings) to 16 s (196 k-points) on 4 vCPUs, summing to 39 s.", "r²SCAN relaxation (8 atoms, 196 k-points, 7 steps): 30 s on 4 vCPUs (Intel Xeon 6975P-C).", "r²SCAN single point with band energies, 3 runs (8 atoms, 120 k-points): from 8 s (bands at 20 k-points) to 35 s (bands at 174 k-points) on 4 vCPUs, summing to 54 s.", "Together these used 8.9 vCPU-minutes."]}}